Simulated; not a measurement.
{"formula": "Cs2NbCl4F2", "space_group": "I4/mmm", "property": "altermagnetism and spin splitting", "method": {"name": "r²SCAN+rVV10", "program": "dft", "known_error": "Its classing of a given order agreed with a second analysis for all 137 antiferromagnets in our tests, so it is as sure as the calculated order and structure."}, "notes": ["In the calculated order, spins are opposed in half of the Nb–Nb pairs at 7.06 Å and in all at 7.25 Å. The real crystal's pattern can be another.", "The remaining notes are on the crystal's structure and ground state.", "Without a U, the gap in r²SCAN+rVV10 of a compound with moments on an open d shell can be several times too narrow.", "r²SCAN+rVV10 can choose the wrong magnetic order, or give one to a crystal that really has none."], "values": {"is_altermagnet": false, "largest_spin_moment_within_a_sphere_μB": 0.41}, "structure": {"cell": {"a": 7.246, "c": 9.728}, "sites": [["Cs", "4d", 0, 0.5, 0.25], ["Nb", "2a", 0, 0, 0], ["Cl", "8h", 0.2401, 0.2401, 0], ["F", "4e", 0, 0, 0.1961]], "relaxed_in": "r²SCAN+rVV10", "starting_structure": "a calculated one from the Alexandria database"}, "ground_state": {"method": "r²SCAN+rVV10", "program": "dft", "energy_above_hull_meV_per_atom": 0, "magnetic_order": "antiferromagnetic"}, "notes_on_the_results": {"notes": ["It isn't an altermagnet, since a translation takes one spin's atoms to the other's, which makes the two spins' bands the same at every k-point. None of the orders that were searched is one."]}}